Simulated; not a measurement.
{"formula": "Na2CrH2F8", "space_group": "C2/m", "property": "relaxed structure and formation energy", "method": {"name": "r²SCAN+U (U = 1 eV on Cr)", "program": "dft", "known_error": "On oxides and halides with a U in our tests, it missed measured formation enthalpies by 0.03 eV per atom and volumes by 1% on average. Its competing phases and elements may have used any of our builds. Put on one zero, their energies agreed within 0.13 meV per atom in nine of ten, but about one magnetic run in fifty ended in another state."}, "notes": ["A learned potential took the relaxation's first steps, and DFT finished it. No distortion of lower symmetry was looked for, except any that an order of spins or orbitals brings, so the crystal may be unstable against one.", "The hull is built from a list of measured and predicted phases of these elements, in the same method. Most of those were relaxed by a learned potential and then loosely by DFT, which in a few left the potential's cell as it was.", "The energies of the metals with a U, and of O₂, F₂ and Cl₂, each have a shift that is fitted to measured formation enthalpies.", "In our tests on fluorides of Cr and Co, the method favoured the metal's higher valence by about 0.2 eV per metal atom, which bears on the energy above the hull.", "A label such as F1 counts that element's sites, in the structure's order.", "The formation energy is relative to bcc Na, Cr's fitted energy, H₂ molecules and F₂'s fitted energy.", "Our list of phases has no other structure of this formula, so none was compared.", "In our tests on five chlorides and bromides, the gap in r²SCAN with a U was up to 1.5 eV too narrow. We have tested no fluoride, whose gap may be several eV too narrow.", "r²SCAN+U can choose the wrong magnetic order, or give one to a crystal that really has none."], "caution": "Some of these results are doubtful; see the notes after them.", "structure": {"cell": {"a": 7.347, "b": 7.891, "c": 5.361, "beta": 115.1}, "sites": [["Na", "4g", 0, 0.2622, 0], ["Cr", "2c", 0, 0, 0.5], ["H", "4i", 0.3446, 0, 0.2768], ["F", "4i", 0.142, 0, 0.2784], ["F", "4i", 0.4577, 0, 0.2298], ["F", "8j", 0.1606, 0.1618, 0.7236]], "relaxed_in": "r²SCAN+U (U = 1 eV on Cr)", "before_relaxation": {"source": "a calculated one from the Materials Project", "space_group": "C2/m", "cell": {"a": 7.434, "b": 8.054, "c": 5.486, "beta": 114.3}, "sites": [["Na", "4g", 0, 0.2624, 0], ["Cr", "2c", 0, 0, 0.5], ["H", "4i", 0.3461, 0, 0.2821], ["F", "4i", 0.1436, 0, 0.2778], ["F", "4i", 0.4599, 0, 0.235], ["F", "8j", 0.1599, 0.1616, 0.7207]]}}, "values": {"formation_energy_eV_per_atom": -2.539, "energy_above_hull_meV_per_atom": 0, "band_gap_eV": 1.39, "gap_is_direct": true, "least_direct_gap_eV": 1.39, "density_g_per_cm3": 2.97, "volume_Å3_per_atom": 10.82, "magnetic_order": "ferromagnetic", "kind_of_order_is_decided_in_this_method": false, "net_moment_μB_per_formula_unit": 2.0, "dimensions_of_bonding": 3, "is_polar": false, "nearest_neighbours_Å": {"H–F": 0.97, "Cr–F": 1.81, "Na–F": 2.34}, "neighbours": {"Na": "8 F at 2.34 to 2.50 Å [NaF₈ square antiprism]", "Cr": "6 F (4 at 1.81 and 2 at 1.88 Å) [CrF₆ octahedron]", "H": "1 F at 0.97 Å, facing 1 F at 1.49 Å (F–H···F 167°)", "F1": "1 H at 1.49 Å (bonded to another atom), 1 Cr at 1.88 Å and 2 Na at 2.50 Å", "F2": "1 H at 0.97 Å and 2 Na at 2.34 Å (Na–F–Na 107°)", "F3": "1 Cr at 1.81 Å and 2 Na at 2.37 and 2.39 Å"}, "shortest_distances_of_other_pairs_Å": {"Na–Cr": 3.39, "Na–Na": 3.68}, "lowest_mixture_of_other_formulas": [{"formula": "NaH4F5", "space_group": "I4_1/a", "share_of_atoms": 0.385, "formation_energy_eV_per_atom": -1.977, "structure_is_from": "OQMD"}, {"formula": "Na2CrF6", "space_group": "P4_2/mnm", "share_of_atoms": 0.346, "formation_energy_eV_per_atom": -2.902, "structure_is_by_analogy": true}, {"formula": "NaCrF5", "space_group": "C2/c", "share_of_atoms": 0.269, "formation_energy_eV_per_atom": -2.818, "structure_is_by_analogy": true}], "energy_above_that_mixture_meV_per_atom": -15}, "notes_on_the_results": {"notes": ["The lowest orders that were compared lie within 1 meV per magnetic atom of each other, so in this method the crystal would order only below about 10 K, if at all, unless other pairs of spins couple more strongly.", "Through its 8 F, Na shares edges with 4 Na and 2 Cr, and corners with 2 Cr. Through its 6 F, Cr shares edges with 4 Na, and corners with 4 Na.", "The relaxed crystal is itself among the listed phases, one from the Materials Project, and the Materials Project or the COD lists a sample in its space group.", "The magnetic order is undecided, since the lowest states are too close to rank with confidence.", "The gap depends on the order: in r²SCAN+U and on the same k-points, another state, with opposed spins and no net moment, has a gap that is 0.07 eV wider.", "Occupations of the d shells' natural orbitals, out of 1 for each spin, with U = 1 eV on Cr: Cr, majority 0.97 × 2, 0.37, 0.30, 0.29 and minority 0.30, 0.27, 0.20, 0.14 × 2.", "The electrons with a U may settle in several states, and this is the lowest that a search found in this cell.", "The band gap is direct, at the zone-boundary point k = (0, 1, 0). Both edges of the gap belong to the majority spin. Here k is in the reciprocal axes of the conventional cell."]}, "run_times": {"relaxation_and_ground_state": ["r²SCAN+U single point, 10 runs (13 atoms, spin-polarised): from 9 s (36 k-points, light settings) to 18 s (60 k-points) on 4 vCPUs (AMD EPYC), summing to 2.0 min.", "r²SCAN+U single point, 8 runs (spin-polarised): from 6 s (26 atoms, 36 k-points, light settings) to 20 s (26 atoms, 144 k-points) on 16 vCPUs (AMD EPYC), summing to 87 s.", "r²SCAN+U search for the lowest filling of the orbitals, 2 runs (13 atoms, 18 k-points, spin-polarised, light settings): 7 to 31 s each on 4 vCPUs (AMD EPYC).", "r²SCAN+U relaxation (13 atoms, 60 k-points, spin-polarised, 7 steps): 13 s on 16 vCPUs (AMD EPYC).", "r²SCAN+U single point (13 atoms, 75 k-points, light settings): 9 s on 4 vCPUs (AMD EPYC).", "r²SCAN+U single point with band energies, 2 runs (13 atoms, 288 k-points, spin-polarised): 12 s (bands at 5 k-points) and 14 s (bands at 114 k-points) on 16 vCPUs (AMD EPYC).", "Together these used 45 vCPU-minutes."]}}